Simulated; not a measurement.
{"formula": "SrSbTe2F", "space_group": "P4/nmm", "property": "Bader charges", "method": {"name": "r²SCAN+rVV10, with Bader's analysis of the density", "program": "our DFT code", "known_error": "In our tests on over 100 crystals, our DFT code's and VASP's mean charges of an element differed by 0.01 e in the median, and by about 0.3 e at most, in perchlorates, where our DFT code's match a calculation with all the electrons."}, "notes": ["Sites are numbered by element in the order of the structure's list, and are given only where an element's atoms differ by 0.05 e or more.", "A Bader charge is not an oxidation state: in a salt it's usually smaller, and in an alloy it also counts how the atoms share the space.", "Our own script averages the atoms' charges, and gives any maximum of the density on a bond between two like atoms of a non-metal or metalloid to those atoms.", "The values leave out spin–orbit coupling.", "The remaining notes are on the crystal's structure and ground state.", "Without spin–orbit coupling, a narrow gap in r²SCAN+rVV10 of a compound of Sb, Te, Hg or Tl can be too wide as well as too narrow."], "values": {"mean_charges_e": {"Sr": 1.61, "Sb": 0.59, "Te": -0.66, "F": -0.87}, "charges_of_unlike_sites_e": {"Te1": -0.42, "Te2": -0.91}, "mean_basin_volumes_Å3": {"Sr": 18.0, "Sb": 26.4, "Te": 41.1, "F": 14.4}}, "structure": {"origin_choice": 2, "cell": {"a": 4.281, "c": 15.387}, "sites": [["Sr", "2c", 0.25, 0.25, 0.0866], ["Sb", "2c", 0.25, 0.25, 0.6347], ["Te", "2c", 0.25, 0.25, 0.3967], ["Te", "2c", 0.25, 0.25, 0.8137], ["F", "2a", 0.75, 0.25, 0]], "relaxed_in": "r²SCAN+rVV10", "starting_structure": "a calculated one from the Alexandria database"}, "ground_state": {"method": "r²SCAN+rVV10", "program": "our DFT code", "energy_above_hull_meV_per_atom": 33, "magnetic_order": "none"}, "run_times": {"this_property": ["Our DFT code, r²SCAN+rVV10 single point with Bader charges (10 atoms, 144 k-points): 24 s on 4 vCPUs (AMD EPYC)."]}}